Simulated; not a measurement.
{"formula": "HfMn4Al8", "space_group": "I4/mmm", "property": "orbital make-up of the electronic states", "method": {"name": "r²SCAN, with Löwdin's projections of the states", "program": "our DFT code", "known_error": "In our tests on 61 crystals, our DFT code and VASP agreed within 0.05 eV on a centre and 1 point on a share nine times in ten, but another choice of orbitals often changes a share by 10 to 60% of itself, and typically moves a centre by 0.1 eV, or by 0.3 for an early metal's d and 0.7 for a metal's p."}, "notes": ["Our DFT code projects the states on free atoms' orbitals, made orthogonal by Löwdin's method, and our own script averages over energy, so counts and shares are approximate.", "A shell's centre is the mean energy of the middle 80% of its filled states, over all its element's atoms, and its marks are the means around their 10% and 90% points. Its count includes its share of the bonds, so a formally empty shell has one too.", "Energies are from the Fermi level, and states are counted down to −12 eV, or −17 for Hf 5d and Al 3p. A shell may have gaps between its marks, so its centre is a mean and needn't be a level. Weight in a distant band can pull a mark far out, and the centre too.", "Densities of states are of both spins, and are converged to about 5%, except beside narrow peaks and in dips. Those at the Fermi level are averaged over about 0.1 eV, so beside a steep edge they take in its tail.", "The rest of the states lies in shells that aren't named, such as most elements' outer s, or in no orbital, as between the atoms. Most metals' empty p shells aren't projected on, so their neighbours' counts and shares take in part of that weight.", "These states are calculated without spin–orbit coupling, which would split Hf 5d.", "The remaining notes are on the crystal's structure and ground state.", "r²SCAN can give a metal moments that are too large, or that the real one lacks, and can choose the wrong order."], "caution": "The crystal's structure or ground state is in some doubt; see the notes after the results.", "structure": {"cell": {"a": 8.643, "c": 5.149}, "sites": [["Hf", "2a", 0, 0, 0], ["Mn", "8f", 0.25, 0.25, 0.25], ["Al", "8i", 0.3375, 0, 0], ["Al", "8j", 0.2802, 0.5, 0]], "relaxed_in": "r²SCAN", "starting_structure": "a calculated one, made by putting other elements into a structure from the Materials Project or the Crystallography Open Database and relaxing it with the learned potential PET-OMat"}, "values": {"filled_shells": {"Hf 5d": {"electrons_per_atom": 3.1, "centre_eV": -2.28, "lower_mark_eV": -5.7, "upper_mark_eV": -0.5}, "Mn 3d": {"electrons_per_atom": 5.9, "centre_eV": -2.18, "lower_mark_eV": -4.2, "upper_mark_eV": -0.6}, "Al 3p": {"electrons_per_atom": 2.3, "centre_eV": -3.75, "lower_mark_eV": -7.8, "upper_mark_eV": -0.9}}, "states_at_the_fermi_level_per_eV_per_atom": 0.46, "mean_states_per_eV_per_atom_in_ranges_from_the_fermi_level": {"−1.5 to 0 eV": 0.68, "−0.3 to 0 eV": 0.49, "0 to 0.3 eV": 0.46, "0 to 1.5 eV": 0.48}, "shares_at_the_fermi_level_percent": {"Mn 3d": 59, "Al 3p": 23, "Hf 5d": 8, "the rest": 9}, "states_at_the_fermi_level_per_eV_per_atom_of_its_element": {"Hf 5d": 0.5, "Mn 3d": 0.89, "Al 3p": 0.18}}, "ground_state": {"method": "r²SCAN", "program": "our DFT code", "energy_above_hull_meV_per_atom": 34, "magnetic_order": "ferromagnetic", "kind_of_order_is_decided_in_this_method": false}, "notes_on_the_results": {"notes": ["Within 1.5 eV of the Fermi level the density of states, per eV and atom and averaged over about 0.1 eV, is highest (1.08) at −1.30 eV. Within 1.5 eV of the Fermi level it is lowest (0.41) at +0.65 eV.", "The remaining notes are on the crystal's structure and ground state.", "The magnetic order is undecided, since the lowest states are too close to rank with confidence."]}, "run_times": {"this_property": ["Our DFT code, r²SCAN single point with density of states (13 atoms, 8×8×8 k-mesh, 15×15×15 k-mesh for the density of states, spin-polarised): 67 s on 16 vCPUs (AMD EPYC)."]}}